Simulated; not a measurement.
{"material": "amorphous Sb₅₁Se₄₉", "family": "selector and phase-change alloys", "design": {"base": "Sb", "second": "Se", "second_percent": 49, "third": null, "third_percent": 0, "fourth": null, "fourth_percent": 0}, "nominal_atomic_percent": {"Sb": 51.0, "Se": 49.0}, "method": "One cell of this glass, which learned potentials quenched from the melt and DFT then relaxed. One cell's values scatter about the glass's. The melts were cooled under a load, which was chosen to bring six trial glasses near their measured densities. So fast a quench leaves more disorder than a real glass has, and the composition may really crystallise or unmix. VASP then calculated the cells in r²SCAN+rVV10 at one k-point, without spin. A cell counts as relaxed if no force is over 0.15 eV/Å. A learned potential proposes how the ions follow a strain or a field, and directions in which it slides are pinned. That can leave one cell's modulus a fifth too high. The moduli are Voigt's averages, an upper bound. Neighbours are counted within 0.4 Å of the sum of their covalent radii but not across four-membered rings, and their means are over the atoms. The mean bond length averages each kind of bond's median. The formation energy is from the elements' crystals and molecules, whose runs had their own cutoff and k-meshes, with no correction. The electrons' responses are plain r²SCAN's. The spectrum is of independent electrons on a finer mesh, with the empty bands raised by HSE06's shift. Tauc's line is fitted where α is 100,000 to 400,000 per cm. The index is at 1550 nm, from that spectrum alone. The index leaves out the defects' absorption, below the Tauc gap or under 0.25 eV in r²SCAN. A nearly gapless cell's index can be a fifth from the others'.", "check_against_measurements": {"summary": "Against measurements on chalcogenide films and glasses, this method's mean error, and its root-mean-square error in a change, were: density 3% low and 4% (32 cases, and 1 with no value); Young's modulus 14% low and 20% (32 cases); index 7% high and 11% (18 cases); dielectric constant κ 4% high and 24% (8 cases, and 2 with no value); Tauc gap 22% low and 29% (27 cases). Over amorphous materials of all sorts, they were 1% high and 2% for 50 bond lengths, and 1% high and 13% for 53 coordination numbers. Between like materials the Tauc gap did no better than predicting no change. There were too few cases to judge dielectric constant κ. No formation energy or thermal conductivity was compared.", "properties": {"density": {"bar": "met", "least_change_taken_as_resolved": "10%"}, "Young's modulus": {"bar": "missed, with an error in a change of 20%, against a bar of 13% and 44% for predicting no change", "least_change_taken_as_resolved": "22%"}, "refractive index": {"bar": "missed, with an error in a change of 11%, against a bar of 3.5% and 22% for predicting no change", "least_change_taken_as_resolved": "13%"}, "mean bond length": {"bar": "missed, with an error in a change of 2.7% among films, against a bar of 2% and 22% for predicting no change", "least_change_taken_as_resolved": "4%"}, "mean coordination number": {"bar": "missed, with an error in a change of 13% (15% among films), against a bar of 10% and 69% for predicting no change", "least_change_taken_as_resolved": "17%"}}, "failed": {"Tauc gap, between like materials": "an error in a change of 29%, against a bar of 9% and 24% for predicting no change"}}, "atoms_in_the_cell": {"Sb": 52, "Se": 50}, "density_g_per_cm3": 5.44, "youngs_modulus_gpa": 20.741, "mean_coordination": 2.706, "mean_bond_length_angstrom": 2.728, "formation_energy_ev_per_atom": -0.116, "bulk_modulus_gpa": 18.864, "shear_modulus_gpa": 7.876, "failures": [], "structure_from_the_learned_potential": {"cubic_cell_side_angstrom": 14.396, "positions_angstrom": {"Sb": [[11.203, 2.806, 1.698], [11.185, 14.393, 8.443], [6.703, 3.835, 12.288], [13.511, 13.233, 1.759], [6.943, 2.711, 1.515], [7.866, 11.56, 12.629], [12.503, 3.692, 7.501], [11.906, 7.861, 4.768], [8.566, 10.745, 3.87], [5.744, 13.664, 11.913], [14.125, 2.169, 3.979], [13.207, 9.396, 0.702], [4.104, 9.338, 4.484], [8.694, 1.542, 12.213], [7.399, 7.501, 8.296], [7.825, 5.106, 0.198], [12.844, 9.61, 8.357], [10.355, 9.56, 1.157], [7.004, 0.296, 3.596], [1.874, 6.741, 2.066], [2.458, 8.455, 7.797], [10.705, 3.198, 10.993], [8.803, 12.901, 1.987], [10.827, 11.953, 5.246], [10.918, 6.744, 11.482], [3.586, 2.298, 8.139], [4.481, 1.377, 4.65], [4.855, 5.081, 5.458], [7.714, 8.669, 12.042], [2.793, 4.839, 13.417], [1.28, 14.245, 13.341], [11.224, 13.68, 11.294], [0.507, 6.455, 10.477], [4.484, 11.768, 1.25], [5.183, 6.031, 0.931], [6.685, 12.443, 5.286], [9.177, 1.45, 5.029], [7.289, 6.497, 4.599], [7.172, 3.858, 8.455], [0.336, 5.137, 6.352], [13.687, 5.586, 14.122], [10.383, 12.128, 13.996], [7.103, 11.225, 8.612], [12.992, 1.529, 11.587], [0.355, 12.849, 9.419], [2.98, 1.175, 0.85], [3.646, 8.304, 12.132], [11.087, 5.08, 5.365], [0.607, 11.064, 4.683], [14.298, 1.288, 9.032], [9.022, 3.788, 3.329], [3.421, 11.546, 9.66]], "Se": [[0.83, 13.556, 3.726], [1.669, 3.09, 5.43], [13.591, 7.229, 2.134], [1.669, 7.662, 13.956], [4.445, 12.264, 3.844], [2.937, 7.08, 5.228], [0.079, 8.436, 6.649], [3.112, 10.736, 6.639], [10.807, 14.234, 3.519], [3.793, 0.041, 6.771], [1.794, 5.221, 8.522], [13.0, 7.858, 12.617], [9.241, 1.337, 0.366], [1.268, 4.215, 1.422], [9.337, 13.04, 7.176], [5.534, 2.246, 9.859], [11.224, 4.495, 14.098], [6.039, 7.828, 2.643], [13.133, 11.915, 11.224], [4.105, 5.895, 11.292], [5.221, 14.185, 0.614], [6.412, 2.726, 5.89], [10.746, 9.277, 6.74], [6.842, 8.681, 6.023], [5.477, 8.55, 13.881], [5.84, 13.38, 9.273], [12.544, 1.552, 5.925], [3.625, 12.146, 12.253], [6.926, 11.059, 1.012], [8.984, 11.818, 10.274], [9.288, 7.779, 13.922], [0.451, 4.242, 11.959], [8.05, 5.28, 10.593], [12.756, 10.61, 3.247], [8.977, 5.791, 7.177], [5.326, 5.82, 8.127], [13.318, 12.088, 7.382], [5.289, 9.619, 9.867], [9.994, 8.852, 10.417], [9.484, 1.942, 8.953], [4.821, 4.041, 2.745], [13.916, 1.137, 0.481], [2.039, 9.801, 2.843], [12.934, 4.482, 3.484], [1.404, 9.755, 9.973], [2.257, 1.42, 10.166], [0.886, 12.029, 0.212], [9.976, 7.482, 3.139], [3.946, 2.469, 13.206], [12.578, 6.402, 9.294]]}}, "structure_relaxed_by_dft": {"cubic_cell_side_angstrom": 14.64, "positions_angstrom": {"Sb": [[11.311, 2.833, 1.745], [11.375, 14.596, 8.598], [6.777, 3.785, 12.487], [13.961, 13.903, 1.844], [7.025, 2.773, 1.537], [7.993, 11.607, 12.753], [12.464, 4.096, 7.72], [12.265, 8.13, 4.813], [8.896, 11.036, 3.858], [5.867, 13.819, 12.161], [13.976, 2.096, 4.337], [13.634, 9.626, 0.968], [4.126, 9.477, 4.54], [8.797, 1.535, 12.48], [7.442, 7.61, 8.363], [7.83, 5.159, 0.119], [13.175, 9.903, 8.327], [10.676, 9.585, 1.116], [7.066, 0.291, 3.586], [2.043, 6.97, 2.096], [2.499, 8.638, 7.896], [10.921, 3.086, 11.314], [9.004, 13.155, 1.832], [11.006, 12.439, 5.28], [11.199, 6.755, 11.6], [3.573, 2.276, 8.199], [4.596, 1.419, 4.733], [4.918, 5.216, 5.493], [8.019, 8.705, 12.201], [2.726, 4.765, 13.774], [1.539, 14.563, 13.619], [11.432, 13.694, 11.481], [0.479, 6.504, 10.731], [4.785, 11.796, 1.165], [5.258, 6.198, 0.932], [6.856, 12.619, 5.181], [9.025, 1.587, 5.171], [7.329, 6.672, 4.674], [7.198, 3.93, 8.637], [0.29, 5.125, 6.554], [13.816, 5.541, 14.418], [10.567, 12.111, 14.017], [7.032, 11.488, 8.721], [13.089, 1.32, 12.089], [0.31, 13.114, 9.577], [3.237, 0.968, 1.027], [3.668, 8.175, 12.325], [11.272, 5.391, 5.354], [0.721, 11.424, 4.605], [14.354, 1.344, 9.467], [9.039, 3.829, 3.321], [3.47, 11.769, 9.834]], "Se": [[1.159, 13.913, 3.732], [1.304, 2.812, 5.855], [14.019, 7.379, 2.241], [1.729, 7.67, 14.098], [4.65, 12.308, 3.771], [2.951, 7.186, 5.264], [0.146, 8.624, 6.687], [3.219, 10.873, 6.673], [10.792, 0.003, 3.634], [3.95, 0.016, 6.836], [1.75, 5.327, 8.712], [13.218, 7.703, 12.956], [9.395, 1.347, 0.363], [1.577, 4.476, 1.756], [9.525, 13.344, 7.249], [5.459, 2.393, 9.987], [11.332, 4.529, 14.386], [6.154, 7.967, 2.645], [13.384, 11.989, 11.304], [4.16, 5.742, 11.634], [5.513, 14.225, 0.528], [6.439, 2.851, 5.988], [11.056, 9.534, 6.736], [6.802, 8.834, 6.139], [5.524, 8.589, 14.039], [5.85, 13.658, 9.48], [12.21, 1.913, 6.236], [3.693, 12.365, 12.446], [7.24, 11.095, 0.921], [9.01, 11.866, 10.299], [9.428, 7.797, 14.217], [0.258, 4.272, 12.181], [8.144, 5.249, 10.807], [13.1, 11.117, 3.118], [8.999, 5.926, 7.241], [5.399, 5.893, 8.231], [13.627, 12.403, 7.435], [5.359, 9.877, 10.015], [10.295, 8.986, 10.754], [9.786, 1.924, 9.175], [5.019, 4.157, 2.791], [0.194, 1.538, 0.678], [2.087, 10.086, 2.836], [13.101, 4.487, 3.553], [1.456, 9.964, 10.038], [2.214, 1.437, 10.261], [0.551, 12.421, 0.109], [10.369, 7.679, 3.073], [3.957, 2.408, 13.591], [12.84, 6.684, 9.438]]}}, "run_times": ["melt and quench on a learned NEP in LAMMPS, and an anneal on PET-MAD-S 1.6, 6 runs (98 to 102 atoms): 981 to 1,032 s each on 4 vCPUs (AMD EPYC).", "r²SCAN+rVV10 relaxation in VASP, 6 runs (98 to 102 atoms): 551 to 1,735 s each on 16 vCPUs (AMD EPYC).", "r²SCAN response to a field in VASP, 3 runs (98 to 102 atoms): 1,945 to 3,899 s each on 16 vCPUs (AMD EPYC).", "r²SCAN+rVV10 force constants in VASP, 3 runs (98 to 102 atoms): 351 to 655 s each on 16 vCPUs (AMD EPYC, Intel Xeon).", "r²SCAN+rVV10 elastic constants in VASP, 6 runs (98 to 102 atoms): 461 to 1,263 s each on 16 vCPUs (AMD EPYC, Intel Xeon).", "HSE06 levels in VASP, 4 runs (98 to 102 atoms): 145 to 247 s each on 16 vCPUs (AMD EPYC, Intel Xeon).", "r²SCAN optical spectrum in VASP, 4 runs (98 to 102 atoms): 449 to 652 s each on 16 vCPUs (AMD EPYC).", "r²SCAN response to a field in VASP, with no result: 4,957 s on 16 vCPUs (AMD EPYC)."]}